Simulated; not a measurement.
{"formula": "TaAl3", "space_group": "I4/mmm", "property": "vacancy", "of": {"defect": "Al vacancy", "site": ["Al", "2b", 0, 0, 0.5], "charge": 0}, "method": {"name": "r²SCAN supercell, relaxed in a fixed cell", "program": "dft", "known_error": "In 25 pure metals the vacancy's energy was 0.3 eV from the measured one on average and up to 1.1 eV off; no alloy or metallic compound was checked, and of magnetic compounds only two oxides, whose O vacancies were 0.3 and 0.9 eV too high."}, "notes": ["It is in a supercell of 64 atoms that repeats every 10.8 Å.", "In the compound the chemical potential of Al is at most its element's, and wherever it is lower, the vacancy costs less by as much.", "An element's sites are numbered in the order in which the structure lists them.", "The values leave out spin–orbit coupling."], "structure": {"cell": {"a": 3.836, "c": 8.504}, "sites": [["Ta", "2a", 0, 0, 0], ["Al", "2b", 0, 0, 0.5], ["Al", "4d", 0, 0.5, 0.25]], "relaxed_in": "r²SCAN", "starting_structure": "a measured one from the Crystallography Open Database"}, "values": {"formation_energy_with_its_atom_put_in_its_element_eV": 2.04, "the_same_with_no_atom_moved_eV": 2.23, "element_as": "fcc Al (space group Fm-3m)", "change_of_net_moment_muB": 0.0}, "ground_state": {"method": "r²SCAN", "program": "dft", "energy_above_hull_meV_per_atom": 0, "magnetic_order": "none"}, "notes_on_the_results": {"notes": ["Of the sites that DFT relaxed, the cheapest is Al1.", "Relaxing moves the nearest atoms: 4 Ta by 0.04 Å outwards on average; 8 Al by 0.06 Å inwards on average.", "A learned potential (PET-OMat) gave DFT its first guesses, and found no other low minimum by pushing the atoms around this vacancy. Also relaxed: Al2, 0.60 eV higher (its largest move is Al's 0.11 Å)."]}, "run_times": {"this_property": ["The learned potential PET-OMat, relaxations of a supercell with a vacancy (63 atoms, 2 defect positions): 25 s on 16 vCPUs (Intel Xeon).", "r²SCAN relaxation in a fixed cell, 3 runs (16 k-points): from 25 s (63 atoms, 3 steps) to 63 s (64 atoms, 4 steps) on 16 vCPUs (AMD EPYC), summing to 2.0 min.", "r²SCAN single point, 7 runs (63 atoms): from 10 s (16 k-points) to 41 s (16 k-points, spin-polarised) on 16 vCPUs, summing to 3.1 min.", "r²SCAN single point, 2 runs (4 atoms): 1 s (256 k-points) and 2 s (2,304 k-points) on 4 vCPUs (AMD EPYC).", "Together these used 89 vCPU-minutes.", "Its runs, timed or not, include those on the perfect crystal, but not any shared ones behind its element's energy."]}}